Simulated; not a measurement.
{"formula": "CsHgTe", "space_group": "Immm", "property": "electric field gradients and quadrupole couplings", "method": {"name": "r²SCAN+rVV10", "program": "dft", "known_error": "These runs use's own PAW data, which differ from the ground state's."}, "notes": ["The gradients are for atoms at rest. Vzz is the tensor's principal value of largest size. A coupling is the size of eQVzz/h, for the isotope's tabulated quadrupole moment Q (Stone, IAEA, INDC(NDS)-0833, 2021).", "Spin–orbit coupling is left out, which can move the gradients at and beside Hg and Te. In our tests it moved some heavy elements' by next to nothing, and Bi's in Bi₂Se₃ by over half.", "We haven't compared a gradient at Hg with measurement, so the known error doesn't cover it.", "The remaining notes are on the crystal's structure and ground state.", "Without spin–orbit coupling, a narrow gap in r²SCAN+rVV10 of a compound of Sb, Te, Hg or Tl can be too wide as well as too narrow."], "caution": "Some of these results are doubtful; see the notes after them.", "values": {"sites": {"Cs": {"Vzz_1e21_V_per_m2": -3.57, "asymmetry": 0.55, "isotope": "133Cs", "quadrupole_coupling_size_MHz": 0.296, "highest_NQR_line_MHz": 0.061}, "Hg": {"Vzz_1e21_V_per_m2": 57.8, "asymmetry": 0.22, "Vzz_axis": "along b", "isotope": "201Hg", "quadrupole_coupling_size_MHz": 541, "highest_NQR_line_MHz": 273}, "Te": {"Vzz_1e21_V_per_m2": 28.1, "asymmetry": 0.88}}}, "structure": {"cell": {"a": 4.674, "b": 9.741, "c": 10.523}, "sites": [["Cs", "4g", 0, 0.2195, 0], ["Hg", "4i", 0, 0, 0.3702], ["Te", "4j", 0.5, 0, 0.2147]], "relaxed_in": "r²SCAN+rVV10", "starting_structure": "a calculated one from the Open Quantum Materials Database"}, "ground_state": {"method": "r²SCAN+rVV10", "program": "dft", "energy_above_hull_meV_per_atom": 20, "magnetic_order": "none"}, "notes_on_the_results": {"notes": ["Where the asymmetry is near 1, Vzz's sign and axis say little."]}, "run_times": {"this_property": ["r²SCAN+rVV10 single point with electric field gradients (6 atoms, 160 k-points): 10 s on 4 vCPUs (Intel Xeon)."]}}